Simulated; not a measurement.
{"formula": "La7Rh4Pd", "space_group": "Cm", "property": "plasma frequency and Fermi velocity", "method": {"name": "r²SCAN", "program": "The DFT code and BoltzTraP2 26.3.1", "known_error": "In our tests on 28 metals, its plasma frequencies missed the measured ones by 13% in the median and were mostly too high, most of all in the magnets Fe and FeSn, at 1.7 and 2.6 times the measured."}, "notes": ["BoltzTraP2 interpolated the bands from 1334 irreducible k-points. The sums over the Fermi surface are at 300 K, without spin–orbit coupling. The plasma frequency is Drude's, unscreened. All electrons are taken to have one mean free path λ, which isn't calculated. Correlations that make electrons heavier are left out."], "structure": {"cell": {"a": 13.818, "b": 4.055, "c": 12.481, "beta": 104.77}, "sites": [["La", "2a", 0, 0, 0], ["La", "2a", 0.0795, 0, 0.3025], ["La", "2a", 0.2312, 0, 0.8588], ["La", "2a", 0.388, 0, 0.4087], ["La", "2a", 0.4821, 0, 0.7129], ["La", "2a", 0.6904, 0, 0.5656], ["La", "2a", 0.78, 0, 0.1431], ["Rh", "2a", 0.0428, 0, 0.5466], ["Rh", "2a", 0.43, 0, 0.1694], ["Rh", "2a", 0.6204, 0, 0.9298], ["Rh", "2a", 0.7339, 0, 0.3553], ["Pd", "2a", 0.8521, 0, 0.779]], "relaxed_in": "r²SCAN", "starting_structure": "a calculated one from the Alexandria database"}, "values": {"plasma_frequency_eV": 2.71, "rms_fermi_velocity_1e5_m_per_s": 3.38, "resistivity_times_mean_free_path_1e-16_ohm_m2": 24.5, "lowest_plasma_frequency_eV": 2.52, "highest_plasma_frequency_eV": 2.99, "resistivity_times_mean_free_path_along_best_axis_1e-16_ohm_m2": 20.1, "resistivity_times_mean_free_path_along_worst_axis_1e-16_ohm_m2": 27.6}, "ground_state": {"method": "r²SCAN", "program": "dft", "energy_above_hull_meV_per_atom": 34, "magnetic_order": "none"}, "notes_on_the_results": {"notes": ["The plasma frequency is 2.99 eV at 2° from [101], 2.58 at 9° from [10−1] and 2.52 along b, with a root mean square of 2.71. On their own k-mesh, these sums have 0.69 states per eV and atom at the Fermi level.", "The resistivity times λ is 20.1 × 10⁻¹⁶ Ω m² at 4° from [101] and 27.6 across that direction, with a harmonic mean of 24.5."]}, "run_times": {"this_property": ["r²SCAN single point with band energies, 8 runs (12 atoms, 150 k-points): from 49 s (bands at 64 k-points) to 2.1 min (bands at 667 k-points) on 16 vCPUs, summing to 11 min.", "BoltzTraP2, band interpolation and Boltzmann transport, 4 runs (12 atoms, 8 bands): from 2 s (64 irreducible k-points) to 9 s (1,334 irreducible k-points) on 4 vCPUs (Intel Xeon), summing to 16 s.", "Together these used 2.9 vCPU-hours."]}}